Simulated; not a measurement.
{"formula": "Ca3Ir4Ga4", "space_group": "I-43m", "property": "orbital make-up of the electronic states", "method": {"name": "r²SCAN, with Löwdin's projections of the states", "program": "our DFT code", "known_error": "In our tests on 61 crystals, our DFT code and VASP agreed within 0.05 eV on a centre and 1 point on a share nine times in ten, but another choice of orbitals often changes a share by 10 to 60% of itself, and typically moves a centre by 0.1 eV, or by 0.3 for an early metal's d and 0.7 for a metal's p."}, "notes": ["Our DFT code projects the states on free atoms' orbitals, made orthogonal by Löwdin's method, and our own script averages over energy, so counts and shares are approximate.", "A shell's centre is the mean energy of the middle 80% of its filled states, over all its element's atoms, and its marks are the means around their 10% and 90% points. Its count includes its share of the bonds, so a formally empty shell has one too.", "Energies are from the Fermi level, and states are counted down to −12 eV, or −17 for Ga 4s and Ga 4p. A shell may have gaps between its marks, so its centre is a mean and needn't be a level. Weight in a distant band can pull a mark far out, and the centre too.", "Densities of states are of both spins, and are converged to about 5%, except beside narrow peaks and in dips. Those at the Fermi level are averaged over about 0.1 eV, so beside a steep edge they take in its tail.", "The rest of the states lies in shells that aren't named, such as most elements' outer s, or in no orbital, as between the atoms. Most metals' empty p shells aren't projected on, so their neighbours' counts and shares take in part of that weight.", "The empty d shell of Ca is projected on for the shares, and not for the counts.", "The d shell of Ca is wide enough to take in part of the neighbours' states, so its weight at the Fermi level can be too high.", "These states are calculated without spin–orbit coupling, which would split Ir 5d."], "values": {"filled_shells": {"Ir 5d": {"electrons_per_atom": 8.2, "centre_eV": -2.69, "lower_mark_eV": -5.1, "upper_mark_eV": -1.0}, "Ga 4s": {"electrons_per_atom": 1.4, "centre_eV": -6.7, "lower_mark_eV": -8.5, "upper_mark_eV": -2.4}, "Ga 4p": {"electrons_per_atom": 2.5, "centre_eV": -2.83, "lower_mark_eV": -5.5, "upper_mark_eV": -0.6}}, "states_at_the_fermi_level_per_eV_per_atom": 0.39, "mean_states_per_eV_per_atom_in_ranges_from_the_fermi_level": {"−1.5 to 0 eV": 0.63, "−0.3 to 0 eV": 0.47, "0 to 0.3 eV": 0.51, "0 to 1.5 eV": 0.36}, "shares_at_the_fermi_level_percent": {"Ir 5d": 43, "Ga 4p": 27, "Ca 3d": 14, "Ga 4s": 5, "the rest": 10}, "states_at_the_fermi_level_per_eV_per_atom_of_its_element": {"Ca 3d": 0.2, "Ir 5d": 0.46, "Ga 4s": 0.054, "Ga 4p": 0.29}}, "structure": {"cell": {"a": 7.618}, "sites": [["Ca", "6b", 0, 0.5, 0.5], ["Ir", "8c", 0.1291, 0.1291, 0.1291], ["Ga", "8c", 0.3088, 0.3088, 0.3088]], "relaxed_in": "r²SCAN", "starting_structure": "a calculated one, made by putting other elements into a structure from the Materials Project or the Crystallography Open Database and relaxing it with the learned potential PET-OMat"}, "ground_state": {"method": "r²SCAN", "program": "our DFT code", "energy_above_hull_meV_per_atom": 3, "magnetic_order": "none"}, "notes_on_the_results": {"notes": ["Within 1.5 eV of the Fermi level the density of states, per eV and atom and averaged over about 0.1 eV, is highest (1.39) at −1.45 eV. It stays above half of that from −2.12 to −1.07 eV, which reaches beyond those 1.5 eV. Within 1.5 eV of the Fermi level it is lowest (0.079) at the upper end of that range."]}, "run_times": {"this_property": ["Our DFT code, r²SCAN single point with density of states, 2 runs (11 atoms, 7×7×7 k-mesh, 12×12×12 k-mesh for the density of states): 19 to 22 s each on 16 vCPUs (AMD EPYC).", "Of these, the runs added for the analysis of the shells (methods run: r²SCAN) used 5.1 vCPU-minutes.", "Of these, the runs added for the analysis of the Fermi level (methods run: r²SCAN) used 5.9 vCPU-minutes.", "A calculation may also rest on runs that weren't added for it."]}}